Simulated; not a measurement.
{"title": "AlCl₃(g) → AlCl₂* + Cl*, at an adatom and the nearest rest atom (bare Si and bare Si) on Si(111)-2×2 with adatoms", "sort": "dissociative adsorption", "process": "epitaxy on Si from the vapour, or its doping, pretreatment or contamination", "equation": "AlCl₃(g) → AlCl₂* + Cl*", "surface": "Si(111)-2×2 with adatoms: one adatom over a second-layer atom (the T4 site) and one rest atom in each 2×2 unit, as a model of the clean face's larger reconstruction. It is clean. The site is an adatom and the nearest rest atom (Si and Si), which are bare. In the equation, * marks a group on the surface.", "molecules": ["aluminium trichloride"], "series": [{"series": "dissociative adsorption, as the reaction changes (crystal: Si; face: (111)-2×2 with adatoms; cover of the other sites: none; at an adatom and the nearest rest atom (bare Si and bare Si))", "what_changes": "the reaction", "here": "AlCl₃(g) → AlCl₂* + Cl*"}, {"series": "dissociative adsorption, as the crystal changes (reaction: AlCl₃(g) → AlCl₂* + Cl*; face: (111)-2×2 with adatoms; cover of the other sites: none; site: an adatom and the nearest rest atom)", "what_changes": "the crystal", "here": "Si, at an adatom and the nearest rest atom (bare Si and bare Si)"}], "method": {"slab": "The slab has 8 atomic layers, and was built at the bulk's r²SCAN+rVV10 lattice constants. Its lowest two layers are held, as is the underside's ending of H. The top's reconstruction and cover were chosen, and weren't tested against others. For this record DFT relaxed all but the 36 held atoms of the slab's 111 (Si₉₉H₁₂), in a periodic cell of 13.31 by 13.31 Å at 60° (1.54 nm²) that is 30 Å high. Any DFT that went into making the slab beforehand, as for its lattice constants, was done in our DFT code, another plane-wave PAW code.", "dft": "Plane-wave PAW DFT in VASP 6.6.1, with a cutoff of 500 eV, a 2×2 mesh of k-points shifted from Γ by 0.5 and 0.5 of a step, Gaussian smearing of 0.02 eV and a dipole correction. Each gas is one molecule in a box, at the same cutoff. The PAW datasets are VASP's Al, Cl_h, H_GW and Si, whose projectors are applied in real space on slabs. Structures were converged on r²SCAN+rVV10's own forces, to 0.03 eV/Å unless a doubt says otherwise, by our optimiser, in which a learned potential only chooses the next point. Each energy is then a single point from a fresh start, with its total moment held at a whole number. Where a closed shell on a slab had orbitals that polarise easily, or a narrow gap, a start with opposed moments was tried too, and a triplet if that won, if the gap was narrow or, in r²SCAN+rVV10, if one atom had filled and empty levels close together. A molecule with a small gap was tried at other total moments. Other methods began from r²SCAN+rVV10's moments, and on a slab kept an open shell's total. The lowest state is given, and that search can miss a lower one. The values in HSE06-D3(BJ), rev-vdW-DF2 and RPBE are such single points on r²SCAN+rVV10's structures, and not those methods' own minima or saddles. RPBE has no dispersion term, so can put a state that dispersion binds, as it does a large adsorbed molecule, far too high. The values on a finer k-mesh are single points on the same structures. Short launches in RPBE start each run, seed its spins, and print the charges of r²SCAN+rVV10's orbitals, which they then hold still. Their energies and forces, of which VASP can warn, aren't used.", "search": "Paths were searched with the potential PET-MAD (PET-MAD-S 1.6, learned from r²SCAN without spin), with D3(BJ) added. From 4 choices of reacting atoms it relaxed 97 poses with the bonds half made, tried to climb from 6 of them to saddles, and drove the bonds from 10 other starts, and found 12 paths, repeats included. The choices were of these sorts: AlCl₂ goes to the Si adatom and Cl to the Si rest atom; AlCl₂ goes to the Si rest atom and Cl to the Si adatom. 2 of the lowest paths were then tried in DFT. The record gives one that runs downhill from the gas if there is one, and otherwise the lowest, preferring those without side reactions. Each saddle has a negative curvature in DFT, and was followed down on both sides. A lower path, or another reaction altogether, may exist. Any barrier between the gas and the path's start wasn't searched for in DFT.", "zero_point_terms": "They are harmonic, from the vibrations of 13 atoms at and around the reacting bonds, with all the others held. Each is for r²SCAN+rVV10's own states, and needn't suit a method whose value is between others. DFT's are from central differences of 0.03 Å, which soften the turning of an X–H, so that a free H₂'s or HF's reads up to about 200i cm⁻¹. "}, "known_errors": ["This sort of step missed our check against measurements. Against 3 measured activation energies of hydrides' and HCl's sticking on Si(001) and Ge(001), with zero-point terms added and the lowest of our mechanisms for each, r²SCAN+rVV10 was off by 0.33 eV on average (98% of their mean size), and too low in each. On the same structures the error was 0.26 eV (77%) in HSE06-D3(BJ), 0.21 eV (62%) in rev-vdW-DF2, 0.19 eV (57%) in RPBE. An apparent activation energy of sticking is only a rough measure of the saddle's energy from the gas. These checks, and any counts of repeated searches, are from calculations in our DFT code, another code. On our DFT code's structures for 81 cases, VASP's barriers and energies differed from that code's by a mean 0.016 eV in r²SCAN+rVV10 (1.4% of their mean size), by 0.009 eV or less in HSE06-D3(BJ) and RPBE (under 1%), and by 0.031 eV in rev-vdW-DF2 (3%). In the 38 quickest of 64 cases that were repeated whole, r²SCAN+rVV10's values differed by a median 0.013 eV (1%). But three of those searches ended with another path or site, and had values up to fourfold, or 1.5 eV, apart.", "In 94 random steps of this kind, a second search with two to four times the tries found a path more than 0.1 eV lower, or one with no barrier, in 6, where barriers averaged 1.0 eV. Six slower ones hadn't ended, and neither search can find a mechanism that wasn't among its routes.", "In our DFT code, a finer k-mesh moved barriers and reaction energies by under 0.01 eV on average (under 1%), and by 0.17 eV at most.", "Energies are electronic ones, extrapolated to no smearing, with no zero-point, thermal or entropy terms and no spin–orbit coupling. They hold for this slab and coverage, and the slab's size wasn't varied for this case."], "doubts": ["Some of these results are doubtful; see the notes after them."], "reacting_bonds": {"site_and_mechanism": "AlCl₂ goes to the Si rest atom and Cl to the Si adatom", "bonds_to_form": ["Al112–Si3", "Cl113–Si110"], "bonds_to_break": ["Al112–Cl113"]}, "outcome": "One saddle was found on the path.", "values": [{"quantity": "barrier", "definition": "The energy of the saddle less that of the path's start.", "eV": {"r²SCAN+rVV10": 0.21, "HSE06-D3(BJ)": 0.1, "rev-vdW-DF2": 0.23, "RPBE": 0.09, "r²SCAN+rVV10 on a finer k-mesh": 0.21}, "agreement": "The slab's 3 methods with dispersion span 0.13 eV, or 62% of r²SCAN+rVV10's value.", "zero_point_term_to_add_eV": {"r²SCAN+rVV10": 0.01}}, {"quantity": "saddle's energy from the gas", "definition": "The energy of the saddle less that of the reactants apart. It's negative where the saddle lies below the gas's level.", "eV": {"r²SCAN+rVV10": -1.73, "HSE06-D3(BJ)": -2.05, "rev-vdW-DF2": -1.64, "RPBE": -0.96, "r²SCAN+rVV10 on a finer k-mesh": -1.73}, "agreement": "The slab's 3 methods with dispersion agree on the sign, and span 0.41 eV, or 24% of r²SCAN+rVV10's value. RPBE, without dispersion, has the same sign as r²SCAN+rVV10.", "zero_point_term_to_add_eV": {"r²SCAN+rVV10": 0.04}}, {"quantity": "reverse barrier", "definition": "The energy of the saddle less that of the path's end.", "eV": {"r²SCAN+rVV10": 0.07, "HSE06-D3(BJ)": 0.09, "rev-vdW-DF2": 0.05, "RPBE": 0.11, "r²SCAN+rVV10 on a finer k-mesh": 0.07}, "agreement": "The slab's 3 methods with dispersion span 0.04 eV.", "zero_point_term_to_add_eV": {"r²SCAN+rVV10": -0.01}}, {"quantity": "adsorption energy", "definition": "The energy of the path's start less that of the reactants apart. It's negative where the gas binds, before it reacts. Only places near the reacting sites were searched.", "eV": {"r²SCAN+rVV10": -1.94, "HSE06-D3(BJ)": -2.15, "rev-vdW-DF2": -1.88, "RPBE": -1.04, "r²SCAN+rVV10 on a finer k-mesh": -1.94}, "agreement": "The slab's 3 methods with dispersion agree on the sign, and span 0.27 eV, or 14% of r²SCAN+rVV10's value. RPBE, without dispersion, has the same sign as r²SCAN+rVV10.", "zero_point_term_to_add_eV": {"r²SCAN+rVV10": 0.03}}, {"quantity": "reaction energy", "definition": "The energy of the path's end less that of the reactants apart. It's negative where the step releases energy. The product is the minimum in which this path ends, and may not be the lowest.", "eV": {"r²SCAN+rVV10": -1.8, "HSE06-D3(BJ)": -2.14, "rev-vdW-DF2": -1.7, "RPBE": -1.07, "r²SCAN+rVV10 on a finer k-mesh": -1.8}, "agreement": "The slab's 3 methods with dispersion agree on the sign, and span 0.44 eV, or 24% of r²SCAN+rVV10's value. RPBE, without dispersion, has the same sign as r²SCAN+rVV10.", "zero_point_term_to_add_eV": {"r²SCAN+rVV10": 0.04}}], "rate_constants": {"about": "log₁₀ of rates in s⁻¹ over one saddle at one site, by harmonic transition-state theory. Each takes its method's energies, and r²SCAN+rVV10's quantum vibrations of the atoms that the zero-point terms cover, with those under 50 cm⁻¹ raised to that. The spread is that of the methods with dispersion. It isn't the whole error, since tunnelling, other paths, anharmonic motion and the other atoms' entropy are left out. None is given where a barrier is too low for the theory, or from a molecule that the method binds by under 3kT. They haven't been checked against measurements, and aren't rates of growth or etching.", "tables": [{"of": "From the path's start over the saddle. The molecule can desorb instead, so this doesn't rank gases by how readily they react.", "rates": [{"celsius": 400, "log10_per_second": {"r²SCAN+rVV10": 10.7, "HSE06-D3(BJ)": 11.5, "rev-vdW-DF2": 10.5, "RPBE": 11.6}, "spread_in_decades": 1.0}, {"celsius": 600, "log10_per_second": {"r²SCAN+rVV10": 11.1, "HSE06-D3(BJ)": 11.7, "rev-vdW-DF2": 10.9, "RPBE": 11.8}, "spread_in_decades": 0.8}, {"celsius": 800, "log10_per_second": {"r²SCAN+rVV10": 11.3, "HSE06-D3(BJ)": 11.8, "rev-vdW-DF2": 11.2, "RPBE": 11.9}, "spread_in_decades": 0.6}, {"celsius": 1000, "log10_per_second": {"r²SCAN+rVV10": 11.4, "HSE06-D3(BJ)": 11.9, "rev-vdW-DF2": 11.4, "RPBE": 11.9}, "spread_in_decades": 0.5}]}, {"of": "Backwards from the path's end over the saddle.", "rates": [{"celsius": 400, "log10_per_second": {"r²SCAN+rVV10": 11.7, "HSE06-D3(BJ)": 11.5, "rev-vdW-DF2": 11.8, "RPBE": 11.3}, "spread_in_decades": 0.3}, {"celsius": 600, "log10_per_second": {"r²SCAN+rVV10": 11.8, "HSE06-D3(BJ)": 11.7, "rev-vdW-DF2": 11.9, "RPBE": 11.5}, "spread_in_decades": 0.2}, {"celsius": 800, "log10_per_second": {"r²SCAN+rVV10": 11.9, "HSE06-D3(BJ)": 11.8, "rev-vdW-DF2": 11.9, "RPBE": 11.7}, "spread_in_decades": 0.1}, {"celsius": 1000, "log10_per_second": {"r²SCAN+rVV10": 11.9, "HSE06-D3(BJ)": 11.8, "rev-vdW-DF2": 12.0, "RPBE": 11.7}, "spread_in_decades": 0.2}]}]}, "notes": ["In the potential, 5 of the 12 paths that were found reached the product with no saddle.", "HSE06-D3(BJ)'s exact exchange is on VASP's coarser grid (PRECFOCK = Fast). "], "states": {"about": "All of these are r²SCAN+rVV10's, unless a key names another method. An atom's number is its place in the cell, and a bonded neighbour is any atom within about 1.3 times the sum of the covalent radii, which at a saddle can be a mere contact. Energies count from the surface before the step, with any arriving gas far away. An imaginary wavenumber is from DFT's curvature along a direction that the optimiser's model gave, so its size is roughly a lower limit. A slab's gap and edges are those of the whole thin slab at its k-points, surface states and underside included, so they aren't the material's own. Those points omit Γ, so they can overstate even the slab's gap, and serve only to compare states. Where a molecule has no bound empty level, its LUMO is a state of its box. The dipole is the whole cell's, and is positive where its positive end is on top. Bader's charges are left out where their basins were doubtful, and on a slab with covalent bonds between like atoms, where their signs can mislead. Hirshfeld's are on another scale, and are usually several times smaller. ", "in_order": [{"state": "the surface before the step", "is": "a minimum", "bonded_neighbours_Å": {"Si3": "Si17 2.35, Si15 2.35, Si14 2.35", "Si110": "Si16 2.40, Si2 2.47, Si4 2.47, Si6 2.47"}, "hirshfeld_charges_e": {"Si3": -0.12, "Si110": 0.06}, "gap_eV": {"r²SCAN+rVV10": 0.78, "HSE06-D3(BJ)": 1.11}, "band_edges_from_the_vacuum_eV": {"r²SCAN+rVV10": {"highest_filled": -5.12, "lowest_empty": -4.34}, "HSE06-D3(BJ)": {"highest_filled": -5.26, "lowest_empty": -4.16}}, "dipole_e_Å": -0.23}, {"state": "the arriving gas", "is": "a molecule of AlCl₃", "lengths_Å": {"Al112–Cl113": 2.06}, "bonded_neighbours_Å": {"Al112": "Cl114 2.06, Cl113 2.06, Cl115 2.06", "Cl113": "Al112 2.06"}, "hirshfeld_charges_e": {"Al112": 0.51, "Cl113": -0.17}, "homo_lumo_gap_eV": {"r²SCAN+rVV10": 6.51, "HSE06-D3(BJ)": 7.16}}, {"state": "the path's start", "is": "a minimum", "energy_eV": -1.94, "lengths_Å": {"Al112–Si3": 2.48, "Cl113–Si110": 3.25, "Al112–Cl113": 2.15}, "bonded_neighbours_Å": {"Si3": "Si15 2.34, Si17 2.34, Si14 2.34, Al112 2.48", "Si110": "Si16 2.43, Si2 2.45, Si6 2.45, Si4 2.50", "Al112": "Cl113 2.15, Cl114 2.15, Cl115 2.15, Si3 2.48", "Cl113": "Al112 2.15"}, "hirshfeld_charges_e": {"Si3": -0.07, "Si110": 0.1, "Al112": 0.27, "Cl113": -0.2}, "gap_eV": {"r²SCAN+rVV10": 0.8, "HSE06-D3(BJ)": 1.12}, "dipole_e_Å": -0.93}, {"state": "the saddle", "is": "a saddle", "energy_eV": -1.73, "lengths_Å": {"Al112–Si3": 2.45, "Cl113–Si110": 2.13, "Al112–Cl113": 3.09}, "angles_deg": {"Cl113–Al112–Si3": 114, "Al112–Cl113–Si110": 97}, "bonded_neighbours_Å": {"Si3": "Si17 2.33, Si14 2.34, Si15 2.36, Al112 2.45", "Si110": "Cl113 2.13, Si2 2.42, Si6 2.42, Si4 2.54, Si16 2.61", "Al112": "Cl114 2.09, Cl115 2.09, Si3 2.45", "Cl113": "Si110 2.13"}, "hirshfeld_charges_e": {"Si3": -0.07, "Si110": 0.1, "Al112": 0.35, "Cl113": -0.09}, "gap_eV": {"r²SCAN+rVV10": 0.72, "HSE06-D3(BJ)": 1.04}, "dipole_e_Å": -0.51}, {"state": "the path's end", "is": "a minimum", "energy_eV": -1.8, "lengths_Å": {"Al112–Si3": 2.41, "Cl113–Si110": 2.07, "Al112–Cl113": 4.04}, "bonded_neighbours_Å": {"Si3": "Si17 2.34, Si14 2.34, Si15 2.34, Al112 2.41", "Si110": "Cl113 2.07, Si6 2.45, Si2 2.45, Si4 2.47, Si16 2.64", "Al112": "Cl114 2.09, Cl115 2.09, Si3 2.41", "Cl113": "Si110 2.07"}, "hirshfeld_charges_e": {"Si3": -0.07, "Si110": 0.1, "Al112": 0.37, "Cl113": -0.11}, "gap_eV": {"r²SCAN+rVV10": 0.71, "HSE06-D3(BJ)": 1.02}, "dipole_e_Å": -0.48}]}, "structures": {"about": "Positions in Å of the reacting groups and the atoms that hold them, with the vacuum along +z. The slab is periodic in its plane, so two bonded atoms may be printed a cell apart. The minima and saddles are r²SCAN+rVV10's.", "the path's start": "Si2 8.95 0.10 17.59; Si3 5.54 1.92 17.91; Si4 12.09 1.92 17.58; Si6 8.95 3.75 17.59; Si14 6.63 0.05 17.03; Si15 3.38 1.92 17.01; Si16 9.99 1.93 16.45; Si17 6.63 3.80 17.02; Si110 9.96 1.92 18.88; Al112 5.52 1.93 20.39; Cl113 7.56 1.91 21.07; Cl114 4.48 0.16 21.06; Cl115 4.50 3.70 21.06", "the saddle": "Si2 8.97 0.14 17.58; Si3 5.61 1.93 17.82; Si4 11.97 1.92 17.69; Si6 8.97 3.71 17.58; Si14 6.66 0.01 16.98; Si15 3.37 1.93 17.06; Si16 9.98 1.92 16.40; Si17 6.66 3.84 16.98; Si110 9.79 1.93 19.00; Al112 6.01 1.95 20.23; Cl113 9.00 1.93 20.98; Cl114 5.77 0.15 21.27; Cl115 5.82 3.78 21.23", "the path's end": "Si2 8.99 0.16 17.63; Si3 5.56 1.92 17.75; Si4 11.99 1.92 17.64; Si6 8.99 3.68 17.63; Si14 6.68 0.01 17.00; Si15 3.34 1.92 17.02; Si16 9.98 1.92 16.40; Si17 6.68 3.83 17.00; Si110 9.95 1.92 19.04; Al112 5.90 1.93 20.14; Cl113 9.82 1.93 21.11; Cl114 6.03 0.14 21.20; Cl115 6.05 3.73 21.19"}, "notes_on_the_results": {"doubts": ["One of the potential's lowest adsorbed complexes reacted as DFT relaxed it, by this step or another, so there may be a way with no barrier, or a deeper well before the saddle."]}, "run_times": ["relaxations with the learned potential PET-MAD and D3(BJ) (111 atoms): 51 s on 8 vCPUs (AMD EPYC).", "search for the step's paths with the learned potential PET-MAD and D3(BJ) (115 atoms): 338 s on 16 vCPUs (Intel Xeon).", "r²SCAN+rVV10 relaxation in VASP, with the learned potential PET-MAD choosing the steps, 3 runs (111 to 115 atoms): 1,691 to 3,026 s each on 32 vCPUs (AMD EPYC).", "r²SCAN+rVV10 single point in VASP, after a rough start in RPBE, 10 runs (111 to 115 atoms): 579 to 2,562 s each on 32 vCPUs (AMD EPYC, Intel Xeon).", "r²SCAN+rVV10 relaxation of a molecule in VASP, with the learned potential PET-MAD choosing the steps (4 atoms): 204 s on 8 vCPUs (AMD EPYC).", "r²SCAN+rVV10 single point of a molecule in VASP, after a rough start in RPBE, 2 runs (4 atoms): 45 to 111 s each on 8 vCPUs (AMD EPYC, Intel Xeon).", "r²SCAN+rVV10 search for saddles and their ends in VASP, with the learned potential PET-MAD choosing the steps (115 atoms): 66,819 s on 32 vCPUs (Intel Xeon).", "rev-vdW-DF2 single point of a molecule in VASP, after a rough start in RPBE (4 atoms): 43 s on 8 vCPUs (AMD EPYC).", "RPBE single point of a molecule in VASP, after a rough start in RPBE (4 atoms): 27 s on 8 vCPUs (Intel Xeon).", "HSE06-D3(BJ) single point of a molecule in VASP, after a rough start in RPBE (4 atoms): 38 s on 8 vCPUs (AMD EPYC).", "rev-vdW-DF2 single point in VASP, after a rough start in RPBE, 4 runs (111 to 115 atoms): 389 to 659 s each on 32 vCPUs (AMD EPYC, Intel Xeon).", "RPBE single point in VASP, after a rough start in RPBE, 4 runs (111 to 115 atoms): 174 to 331 s each on 32 vCPUs (AMD EPYC, Intel Xeon).", "HSE06-D3(BJ) single point in VASP, after a rough start in RPBE, 4 runs (111 to 115 atoms): 2,465 to 6,292 s each on 32 vCPUs (AMD EPYC, Intel Xeon).", "r²SCAN+rVV10 force constants by finite differences in VASP, 4 runs (111 to 115 atoms): 10,001 to 21,799 s each on 32 vCPUs (AMD EPYC, Intel Xeon).", "r²SCAN+rVV10 force constants by finite differences in VASP (4 atoms): 644 s on 8 vCPUs (AMD EPYC)."]}